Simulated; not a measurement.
{"formula": "NaLi2RhH6", "space_group": "P-3m1", "property": "spin–orbit splittings at the band edges", "method": {"name": "r²SCAN with spin–orbit coupling", "program": "dft", "known_error": "In our tests on 11 semiconductors with no atom heavier than tellurium, r²SCAN's split-off energies were typically 5% under the measured ones (in Carrier and Wei, arXiv:cond-mat/0403409), while its gaps are usually too narrow, and its spin splittings have had only one test against measurement (Sakano et al., arXiv:1205.3005)."}, "notes": ["The bands, and so the gap, were made self-consistent with spin–orbit coupling, with no atom moved.", "The crystal has an inversion, which with time reversal keeps every level twofold, so no band's spins are split.", "The remaining notes are on the crystal's structure and ground state.", "The gap in r²SCAN is typically 20 to 30% too narrow, by our tests."], "structure": {"cell": {"a": 4.826, "c": 5.748}, "sites": [["Na", "1a", 0, 0, 0], ["Li", "2d", "1/3", "2/3", 0.4475], ["Rh", "1b", 0, 0, 0.5], ["H", "6i", 0.1589, 0.8411, 0.6699]], "relaxed_in": "r²SCAN", "starting_structure": "a calculated one from the Alexandria database"}, "values": {"r²SCAN_gap_without_the_coupling_eV": 3.28, "r²SCAN_gap_with_the_coupling_eV": 3.21, "valence_top_at": "A", "conduction_bottom_at": "L", "valence_spin_splitting_meV": 0, "valence_spin_splitting_coefficient_α_eV_Å": 0, "conduction_spin_splitting_meV": 0, "conduction_spin_splitting_coefficient_α_eV_Å": 0}, "ground_state": {"method": "r²SCAN", "program": "dft", "energy_above_hull_meV_per_atom": 31, "magnetic_order": "none"}, "notes_on_the_results": {"notes": ["Without the coupling, neither edge is a threefold level that lies clear of the other bands, so no split-off energy is given."]}, "run_times": {"this_property": ["r²SCAN+SOC single point with band energies (10 atoms, 100 k-points, with a search for the band edges over many further k-points): 8 s on 16 vCPUs (Intel Xeon)."]}}